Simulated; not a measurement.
{"formula": "Ca2ZrTiN4", "space_group": "P2/m", "property": "phonon spectrum", "method": {"name": "harmonic phonons by finite displacements in r²SCAN", "program": "Our DFT code for the forces and phonopy 4.13 for the interpolation, with our own scripts for the force constants and sums", "known_error": "In our tests of r²SCAN, 11 of 136 crystals with a measured structure had an imaginary mode, and in 7 crystals whose lowest mode was at 20i to 73i cm⁻¹, VASP's lay within 9 cm⁻¹ of it."}, "notes": ["The force constants are from frozen waves at 12 distinct wavevectors, on a superlattice that is at least 11 Å across.", "The LO–TO splitting is from Born charges and ε∞ found by perturbation theory in our DFT code with r²SCAN.", "The zone's boundary is listed only where a wave doubles the cell.", "The dispersion's lines are in the reciprocal axes of the conventional cell, and run from Γ up to the wave that doubles the primitive cell. A point with * is interpolated, which is least sure for the lowest branches, and can make a real mode imaginary. At ζ = 0 the longitudinal modes have their shift for that direction.", "A negative frequency is an imaginary one.", "Wavevectors q are in the reciprocal axes of the conventional cell."], "caution": "Some of these results are doubtful; see the notes after them.", "values": {"has_imaginary_modes": true, "most_imaginary_frequency_cm-1": -241, "most_imaginary_at": "Γ", "highest_frequency_cm-1": 670, "optical_frequencies_at_gamma_cm-1": [-241, -111, 126, 154, 205, 220, 238, 249, 260, 322, 361, 374, 385, 396, 399, 445, 486, 493, 548, 600, 664], "frequencies_at_zone_boundary_cm-1": {"q = (0, 0, 1/2)": [-218, -69, 110, 142, 163, 164, 203, 214, 232, 234, 251, 309, 336, 350, 359, 390, 408, 446, 481, 494, 536, 594, 632, 665], "q = (1/2, 0, 1/2)": [-212, 125, 154, 179, 180, 186, 195, 217, 252, 260, 275, 276, 326, 344, 345, 390, 392, 398, 492, 501, 537, 592, 624, 656], "q = (1/2, 0, 0)": [-204, 108, 122, 130, 187, 197, 216, 236, 249, 273, 276, 304, 326, 339, 341, 392, 405, 432, 485, 506, 563, 569, 636, 662], "q = (1/2, 1/2, 1/2)": [-202, -96, -79, 154, 206, 223, 226, 231, 288, 298, 325, 348, 362, 376, 380, 394, 408, 436, 484, 489, 535, 538, 592, 669], "q = (1/2, 1/2, 0)": [-185, -48, 97, 184, 199, 223, 245, 259, 304, 325, 331, 334, 349, 377, 387, 405, 432, 479, 489, 489, 532, 551, 570, 648], "q = (0, 1/2, 0)": [-128, 156, 202, 208, 236, 248, 254, 257, 282, 282, 311, 316, 359, 367, 412, 419, 448, 466, 503, 510, 522, 537, 570, 650], "q = (0, 1/2, 1/2)": [-113, 171, 190, 200, 201, 218, 229, 270, 300, 301, 316, 322, 357, 358, 372, 434, 443, 445, 497, 506, 536, 560, 565, 640]}, "dispersion_cm-1": {"(ζ, 0, 0)": {"ζ = 0": [-241, 0, 0, 0, 103, 154, 171, 220, 234, 249, 255, 321, 359, 361, 385, 396, 399, 428, 486, 493, 539, 600, 623, 664], "ζ = 1/8*": [-236, 42, 43, 66, 112, 157, 176, 218, 240, 251, 256, 321, 360, 364, 384, 392, 398, 427, 483, 486, 544, 599, 625, 665], "ζ = 1/4*": [-223, 79, 79, 123, 134, 164, 191, 213, 252, 259, 259, 321, 352, 354, 373, 396, 403, 428, 472, 485, 553, 594, 629, 665], "ζ = 3/8*": [-210, 101, 107, 132, 177, 190, 205, 216, 247, 270, 277, 316, 332, 346, 349, 393, 409, 431, 485, 489, 559, 581, 634, 663], "ζ = 1/2": [-204, 108, 122, 130, 187, 197, 216, 236, 249, 273, 276, 304, 326, 339, 341, 392, 405, 432, 485, 506, 563, 569, 636, 662]}, "(0, ζ, 0)": {"ζ = 0": [-113, -111, 0, 0, 0, 126, 182, 205, 222, 238, 260, 322, 361, 368, 374, 385, 396, 445, 486, 493, 548, 600, 614, 664], "ζ = 1/8*": [-77, 66, 73, 91, 117, 127, 200, 208, 241, 245, 268, 320, 349, 366, 377, 392, 421, 448, 490, 491, 543, 589, 619, 655], "ζ = 1/4": [-59, 106, 123, 168, 201, 208, 213, 241, 259, 282, 293, 321, 326, 353, 368, 403, 457, 480, 492, 497, 532, 563, 609, 648], "ζ = 3/8*": [-108, 141, 168, 210, 219, 237, 253, 265, 283, 284, 311, 315, 338, 352, 389, 415, 458, 490, 492, 503, 525, 549, 579, 650], "ζ = 1/2": [-128, 156, 202, 208, 236, 248, 254, 257, 282, 282, 311, 316, 359, 367, 412, 419, 448, 466, 503, 510, 522, 537, 570, 650]}, "(0, 0, ζ)": {"ζ = 0": [-241, -109, 0, 0, 0, 135, 154, 211, 220, 248, 249, 304, 361, 369, 385, 396, 399, 407, 486, 493, 537, 600, 625, 664], "ζ = 1/8*": [-238, -102, 39, 42, 70, 142, 156, 212, 219, 247, 248, 307, 361, 375, 386, 392, 400, 400, 485, 493, 537, 600, 626, 664], "ζ = 1/4*": [-230, -87, 74, 86, 134, 158, 160, 213, 216, 243, 249, 312, 360, 366, 378, 390, 403, 409, 483, 494, 536, 600, 629, 665], "ζ = 3/8*": [-221, -75, 100, 124, 162, 163, 192, 214, 216, 237, 251, 318, 338, 360, 362, 390, 407, 434, 482, 494, 536, 596, 631, 665], "ζ = 1/2": [-218, -69, 110, 142, 163, 164, 203, 214, 232, 234, 251, 309, 336, 350, 359, 390, 408, 446, 481, 494, 536, 594, 632, 665]}}, "density_of_states": {"bin_width_cm-1": 40, "percent_of_modes": [0, 1, 4, 4, 7, 10, 8, 9, 10, 7, 6, 5, 8, 5, 5, 2, 4], "percent_imaginary": 4.7}, "mean_frequency_cm-1": null, "zero_point_energy_meV_per_atom": null, "vibrational_entropy_J_per_K_mol_atoms": null, "isochoric_heat_capacity_J_per_K_mol_atoms": null}, "structure": {"cell": {"a": 5.572, "b": 3.227, "c": 5.831, "beta": 108.55}, "sites": [["Ca", "1a", 0, 0, 0], ["Ca", "1e", 0.5, 0.5, 0], ["Zr", "1f", 0, 0.5, 0.5], ["Ti", "1g", 0.5, 0, 0.5], ["N", "2m", 0.2465, 0, 0.7118], ["N", "2n", 0.2719, 0.5, 0.2912]], "relaxed_in": "r²SCAN", "starting_structure": "a calculated one from the Alexandria database"}, "ground_state": {"method": "r²SCAN", "program": "our DFT code", "energy_above_hull_meV_per_atom": 45, "magnetic_order": "none"}, "notes_on_the_results": {"notes": ["There are imaginary modes at 11 of the 12 wavevectors that were calculated. The lowest calculated mode is 241i cm⁻¹ at Γ. It has 57% of its kinetic energy on Ti and 40% on N, and moves the atoms mostly along b. So the crystal would distort at 0 K, unless zero-point motion prevents it. Heat can make such a structure stable, which harmonic phonons can't show.", "The optical frequencies at Γ are without the shift of the longitudinal modes, which takes none above the highest.", "The sums over the modes don't count as values, since they need every mode to be real. With every imaginary mode, which is 4.7% of all, taken as a real one of the same size, the sums over the zone give a mean frequency of 342 cm⁻¹, a zero-point energy of 63.6 meV per atom, and at 298 K an entropy of 18.9 and a heat capacity of 19.6 J/(K·mol of atoms).", "The remaining notes are on the crystal's structure and ground state.", "In r²SCAN, a gap as narrow as this crystal's is often half the real one, or less."]}, "run_times": {"this_property": ["Our DFT code, r²SCAN single point (8 atoms, 640 k-points): 25 s on 4 vCPUs (Intel Xeon).", "Our DFT code, r²SCAN single point, 102 runs: from 10 s (8 atoms, 640 k-points) to 1.7 min (32 atoms, 160 k-points) on 16 vCPUs (Intel Xeon), summing to 55 min.", "Our DFT code, r²SCAN DFPT permittivity and Born charges with their ground state (8 atoms, 384 k-points, further k-points of its own for the field's response): 86 s on 16 vCPUs (Intel Xeon).", "phonopy, phonon spectrum and thermal properties from given force constants (8 atoms): 2 s on 4 vCPUs (AMD EPYC).", "phonopy, phonon density of states from given force constants (8 atoms): 1 s on 4 vCPUs (AMD EPYC).", "phonopy, phonon dispersion from given force constants (8 atoms): 1 s on 4 vCPUs (AMD EPYC).", "Together these used 15 vCPU-hours."]}}